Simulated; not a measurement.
{"step": "CH3CHNCH3* → CH3CNCH3* + H*", "face": "Ru(10-11)", "about": "Part of a network of reactions for the thermal atomic layer deposition of Ru on itself. The slab was cut from the crystal at rev-vdW-DF2's lattice (a = 2.711, c = 4.276 Å), and is 6.5 Å thick, with its lowest 50% of atoms held. In rev-vdW-DF2 its surface energy is 10% above that of the lowest face that was tried, (0001). In rev-vdW-DF2's tests of this slab with Cl, CO and an adatom, a finer k-mesh than the energies' moved an energy of adsorption by up to 0.02 eV (1.0%), a wider cell (where the site was the same) by 0.008 eV (0.4%), and more held layers by 0.09 eV (4.8%), where the percentages are of those energies' mean size.", "method": "Plane-wave PAW DFT in our DFT code. rev-vdW-DF2 made the structures and vibrations, from starts that learned potentials proposed, and r²SCAN+rVV10, optB88-vdW and RPBE are single points on those structures. optB88-vdW is close kin to rev-vdW-DF2, so their agreement shows little, and RPBE has no dispersion, so it binds large fragments too weakly. A star marks what is adsorbed. Each fragment is alone in its cell on a clean face, where a film that grows is crowded and rough. Energies are electronic, with no zero-point energy unless they say so. The slab is Ru56, with its lowest 28 atoms held, in a cell of 0.93 nm² by 22.5 Å, with a dipole correction. Its k-mesh is 2×2 shifted for structures and 3×3 for energies, which are extrapolated from a Gaussian smearing of 0.2 eV. Each energy had a search for lower electronic states. rev-vdW-DF2's also tested for a magnet, and the other methods have spin only where it found one. Wavenumbers are with the slab held still, so by the reduced mass the stretch of a bond to one of its atoms is too low, by up to about half where that atom is much the lighter. Reactants and products are each at their lowest found, and apart, from runs that aren't among those timed here. Free molecules and solids were relaxed in rev-vdW-DF2 too, in cells and meshes of their own, and each method has one cutoff for them and the slab. Atoms count as bonded within 1.22 times the sum of their covalent radii plus 0.1 Å, and hollows of different stacking aren't told apart.", "search": "The learned potential PET-MAD began 18 scans and 40 guesses with the bonds half made, and refined the lowest, which it also tried at 24 other places. Another learned potential climbed from 32 copies of the lowest tops. DFT tried 3 of the lowest paths, and a lower one may exist. Moves between sites and conformers are taken to be faster than the step. One calculator jumped between all these structures, which is the likely cause of any warning on its trajectory's energy.", "known_errors": ["Against 15 barriers of small molecules on Ru, Rh, Ir and NiAl, derived from measurements (three are those of functionals that match molecular beams, one of them RPBE), the mean absolute error was 0.41 eV (46% of the mean size) in rev-vdW-DF2, 0.50 (55%) in r²SCAN+rVV10, 0.35 (39%) in optB88-vdW and 0.16 (18%) in RPBE. On average rev-vdW-DF2 put the 7 from the gas 0.56 eV (77%) too low, the 5 splittings on the surface 0.29 eV (31%) too low and the 3 recombinations 0.28 eV (22%) too high. In rev-vdW-DF2, 29 differences between them of over 0.2 eV (0.87 on average) were 58% off, and 86% had the right sign. So rev-vdW-DF2 missed our pass mark (0.2 eV and 25%, with differences under 50% off and 85% right in sign). RPBE met it. Trends between faces are barely tested. No measured case had a halogen, a precursor or a large ligand, or was on Mo or a silicide.", "A random 162 steps were searched again on PET-MAD alone, about three times as hard and from another seed. In rev-vdW-DF2 its top was over 0.1 eV lower (about 14% of a typical barrier) in 24, and that much higher in 11. Only 10 of the lower ones were converged saddles that lead to the products, and those were at most 0.5 eV lower.", "As a test of the program alone, VASP made r²SCAN+rVV10 single points on the same structures for 1099 steps of smaller fragments without spin. Its barriers differed from our DFT code's by a mean 0.004 eV (0.6% of their mean size), and by at most 0.03."], "outcome": "The top is a saddle that was converged on DFT's forces, with a negative curvature along its mode. DFT relaxations from its two sides gave the structures before and after it. Those could stop at 0.05 eV/Å, so either may be a shelf and no true minimum.", "top_above_the_reactants_eV": {"rev-vdW-DF2": 0.08, "r²SCAN+rVV10": 0.1, "optB88-vdW": 0.06, "RPBE": 0.02, "range": "0.08 eV, of values near zero (0.04 eV without RPBE)"}, "top_above_the_free_molecule_eV": {"rev-vdW-DF2": -2.2, "r²SCAN+rVV10": -2.49, "optB88-vdW": -2.09, "RPBE": -0.79, "range": "1.70 eV, 90% of their mean size (0.40 eV without RPBE)", "signs": "agree"}, "reaction_energy_eV": {"rev-vdW-DF2": -0.64, "r²SCAN+rVV10": -0.65, "optB88-vdW": -0.65, "RPBE": -0.69, "range": "0.05 eV, 8% of their mean size (0.01 eV without RPBE)", "signs": "agree"}, "rates": {"about": "By transition-state theory, at kT/h over the highest in free energy of the top and the two sides, with no tunnelling, diffusion or count of equivalent paths. Where two fragments meet, a constant is per site, and is to be multiplied by both coverages. The adsorbate's atoms vibrate harmonically on a rigid slab, with imaginary modes and those under 50 cm⁻¹ raised to that, which understates the entropy of what is loosely bound.", "°C": [200, 300, 400], "forward": {"rev-vdW-DF2_zero_point_change_to_the_top_eV": -0.07, "rev-vdW-DF2_prefactor_over_the_top_at_300_°C_per_s": "1.1e+13", "log10_rate_constant_per_s": {"rev-vdW-DF2": [12.9, 13.0, 13.0], "r²SCAN+rVV10": [12.6, 12.8, 12.9], "optB88-vdW": [13.0, 13.1, 13.1], "RPBE": [13.0, 13.1, 13.1], "range": [0.4, 0.3, 0.2], "range_without_RPBE": [0.4, 0.3, 0.2]}}, "backward": {"rev-vdW-DF2_zero_point_change_to_the_top_eV": 0.0, "rev-vdW-DF2_prefactor_over_the_top_at_300_°C_per_s": "5.6e+12", "log10_rate_constant_per_s": {"rev-vdW-DF2": [5.0, 6.4, 7.4], "r²SCAN+rVV10": [4.6, 6.1, 7.1], "optB88-vdW": [5.0, 6.4, 7.4], "RPBE": [4.6, 6.0, 7.1], "range": [0.4, 0.4, 0.3], "range_without_RPBE": [0.4, 0.3, 0.3]}}, "from_the_gas": {"about": "Of an ideal gas that is trapped at every collision, and then either leaves or takes this step, on 15 sites a nm².", "collisions_per_site_and_s_at_10_Pa": [11000.0, 9700.0, 9000.0], "log10_chance_per_collision": {"rev-vdW-DF2": [0.0, 0.0, 0.0], "r²SCAN+rVV10": [0.0, 0.0, 0.0], "optB88-vdW": [0.0, 0.0, 0.0], "RPBE": [0.0, 0.0, -0.1], "range": [0.0, 0.0, 0.1], "range_without_RPBE": [0.0, 0.0, 0.0]}}}, "in_rev-vdW-DF2": {"apart": {"CH3CHNCH3*": "C to 1 Ru; H to 1 Ru (×2); C to 2 Ru; N to 2 Ru", "CH3CNCH3*": "C to 2 Ru; N to 2 Ru", "H*": "H to 3 Ru"}, "along_the_path": {"before": {"eV_against_the_top_on_the_structures_mesh": -0.05, "parting_C5–H6_Å": 1.22, "bonded": "C to 2 Ru; H to 1 Ru; N to 2 Ru"}, "top": {"eV_against_the_top_on_the_structures_mesh": 0.0, "parting_C5–H6_Å": 1.48, "bonded": "C to 2 Ru; H to 1 Ru; N to 2 Ru"}, "after": {"eV_against_the_top_on_the_structures_mesh": -0.71, "parting_C5–H6_Å": 2.76, "bonded": "C to 2 Ru; H to 3 Ru; N to 2 Ru"}}, "at_the_top": {"bonds_to_the_slab_Å": {"C5–Ru(s)": [2.13, 2.21], "H6–Ru(s)": [1.68], "N7–Ru(s)": [2.1, 2.11]}, "own_bonds_Å": {"C1–C5": 1.53, "C5–N7": 1.43, "N7–C8": 1.47}, "bader_charge_e": -0.51, "bader_charges_e": {"C1": 0.01, "C5": 0.09, "N7": -0.99, "C8": 0.31}, "work_function_eV": {"clean": 5.2, "with_it": 4.3}, "d_band_centre_of_the_bonded_atoms_when_clean_eV": -1.38, "largest_move_of_a_slab_atom_Å": 0.1, "wavenumbers_cm-1": "652i 130 143 154 224 251 268 286 333 376 488 607 705 816 972 1002 1035 1071 1115 1166 1337 1381 1411 1414 1431 1434 1812 2910 2915 2974 2979 3028 3029", "structure_Å": "C1 0.00 0.00 2.81; H2 -0.99 0.33 3.16; H3 -0.01 -1.09 2.71; H4 0.74 0.26 3.59; C5 0.33 0.64 1.46; H6 1.72 0.15 1.44; N7 0.41 2.07 1.43; C8 0.58 2.80 2.69; H9 1.51 2.48 3.19; H10 -0.28 2.63 3.37; H11 0.65 3.87 2.46; Ru(s) 1.56 -0.09 -0.22; Ru(s) -1.09 -0.12 0.07; Ru(s) 1.54 2.61 -0.25; Ru(s) -1.12 2.62 0.09"}}, "notes": ["No barrier was sought between the gas and its adsorbed state."], "run_times": ["a search for a fragment's poses with the learned potential PET-MAD (67 atoms): 550 s on 16 vCPUs (Intel Xeon).", "a search for a step's saddles with the learned potential PET-MAD (67 atoms): 377 s on 16 vCPUs (AMD EPYC).", "rev-vdW-DF2 search for a saddle and its ends in our DFT code, with the learned potential PET-MAD choosing the steps (67 atoms): 463 s on 16 vCPUs (AMD EPYC).", "rev-vdW-DF2 relaxation of a slab in our DFT code (56 atoms): 27 s on 16 vCPUs (AMD EPYC).", "rev-vdW-DF2 single point on a slab in our DFT code, with a search for lower electronic states, 3 runs (56 to 67 atoms): 19 to 304 s each on 16 vCPUs (AMD EPYC).", "r²SCAN+rVV10 single point on a slab in our DFT code, with a search for lower electronic states, 2 runs (56 to 67 atoms): 120 to 134 s each on 16 vCPUs (AMD EPYC).", "optB88-vdW single point on a slab in our DFT code, with a search for lower electronic states, 2 runs (56 to 67 atoms): 45 to 62 s each on 16 vCPUs (AMD EPYC).", "RPBE single point on a slab in our DFT code, with a search for lower electronic states, 2 runs (56 to 67 atoms): 65 to 70 s each on 16 vCPUs (Intel Xeon).", "searches for saddles and their ends with a learned potential, and not DFT (67 atoms): 22 s on one shared H100.", "rev-vdW-DF2 force constants of an adsorbate by finite differences in our DFT code, 2 runs (67 atoms): 384 to 1,035 s each on 16 vCPUs (AMD EPYC, Intel Xeon)."]}